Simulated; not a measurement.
{"formula": "BaGaN", "space_group": "Pmma", "property": "plasma frequency and Fermi velocity", "method": {"name": "r²SCAN+rVV10", "program": "The DFT code and BoltzTraP2 26.3.1", "known_error": "In our tests on 28 metals, its plasma frequencies missed the measured ones by 13% in the median and were mostly too high, most of all in the magnets Fe and FeSn, at 1.7 and 2.6 times the measured."}, "notes": ["BoltzTraP2 interpolated the bands from 1740 irreducible k-points. The sums over the Fermi surface are at 300 K, without spin–orbit coupling. The plasma frequency is Drude's, unscreened. All electrons are taken to have one mean free path λ, which isn't calculated. Correlations that make electrons heavier are left out."], "caution": "Some of these results are doubtful; see the notes after them.", "values": {"plasma_frequency_eV": 1.43, "rms_fermi_velocity_1e5_m_per_s": 3.27, "resistivity_times_mean_free_path_1e-16_ohm_m2": 93.7, "lowest_plasma_frequency_eV": 1.22, "highest_plasma_frequency_eV": 1.67, "resistivity_times_mean_free_path_along_best_axis_1e-16_ohm_m2": 71.1, "resistivity_times_mean_free_path_along_worst_axis_1e-16_ohm_m2": 114}, "structure": {"cell": {"a": 5.991, "b": 3.754, "c": 6.038}, "sites": [["Ba", "2e", 0.25, 0, 0.2472], ["Ga", "2f", 0.25, 0.5, 0.8024], ["N", "2b", 0, 0.5, 0]], "relaxed_in": "r²SCAN+rVV10", "starting_structure": "a calculated one from the Alexandria database"}, "ground_state": {"method": "r²SCAN+rVV10", "program": "dft", "energy_above_hull_meV_per_atom": 38, "magnetic_order": "none"}, "notes_on_the_results": {"notes": ["The plasma frequency is 1.67 eV along a, 1.37 along c and 1.22 along b, with a root mean square of 1.43. On their own k-mesh, these sums have 0.17 states per eV and atom at the Fermi level.", "The resistivity times λ is 71.1 × 10⁻¹⁶ Ω m² along a, 109 along c and 114 along b, with a harmonic mean of 93.7.", "In this method it has few carriers, whose number rests on a slight overlap of the bands, so these figures are only rough.", "The remaining notes are on the crystal's structure and ground state.", "The ground state's bands, in r²SCAN+rVV10, touch or overlap only slightly, and that functional can close a real gap."]}, "run_times": {"this_property": ["r²SCAN+rVV10 single point with band energies (6 atoms, 320 k-points, bands at 105 k-points): 13 s on 4 vCPUs (AMD EPYC).", "r²SCAN+rVV10 single point with band energies, 6 runs (6 atoms, 320 k-points): from 8 s (bands at 271 k-points) to 24 s (bands at 648 k-points) on 16 vCPUs, summing to 75 s.", "BoltzTraP2, band interpolation and Boltzmann transport, 4 runs (6 atoms, 3 bands): from 3 s (271 irreducible k-points) to 15 s (1,740 irreducible k-points) on 4 vCPUs, summing to 28 s.", "Together these used 23 vCPU-minutes."]}}